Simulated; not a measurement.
{"formula": "CsFe2Cl6", "space_group": "C2", "property": "magnetic ground state among collinear orders", "method": {"name": "r²SCAN+U+rVV10 (U = 2.5 eV on Fe)", "program": "dft", "known_error": "On oxides and halides with a U in our tests, it told rightly whether a magnet has a net moment or is an antiferromagnet in 158 of 184, missed measured ordered moments by 0.3 μB on average, and gave an order to 10 of 11 that really have none. Its competing phases and elements may have used any of our builds. Put on one zero, their energies agreed within 0.13 meV per atom in nine of ten, but about one magnetic run in fifty ended in another state."}, "notes": ["The moments are spins alone, and a site's is that within a sphere whose radius is about 0.4 of its atom's shortest bond.", "A label such as Fe2 counts that element's sites, in the structure's order.", "In our tests on five chlorides and bromides, the gap in r²SCAN with a U was up to 1.5 eV too narrow.", "With a U, an order of the d orbitals can distort a crystal far more than it really does."], "caution": "Some of these results are doubtful; see the notes after them.", "values": {"magnetic_order": "antiferromagnetic", "kind_of_order_is_decided_in_this_method": true, "net_moment_μB_per_formula_unit": 0.0, "site_moments_μB": {"Fe2": [3.4, -3.4], "Fe1": [3.87, -3.87], "Cl1": [0.06, -0.06], "Cl2": [0.17, -0.17], "Cl6": [0.14, -0.14], "Cl4": [0.05, -0.05], "Cl3": [0.1, -0.1], "Cl5": [0.1, -0.1]}, "list_of_orders": [{"order": "the ground state's order (spins opposed in all of the Fe1–Fe2 pairs at 3.70 Å, all at 3.90 Å, all of the Fe1–Fe1 pairs at 5.15 Å and all of the Fe1–Fe2 pairs at 5.81 Å)", "energy_meV_per_magnetic_atom": -12.1}, {"order": "spins opposed in all of the Fe1–Fe2 pairs at 3.70 Å, all at 3.90 Å, all of the Fe1–Fe1 pairs at 5.15 Å and none of the Fe1–Fe2 pairs at 5.81 Å", "energy_meV_per_magnetic_atom": -11.7}, {"order": "spins opposed in all of the Fe1–Fe2 pairs at 3.70 Å, all at 3.90 Å, none of the Fe1–Fe1 pairs at 5.15 Å and all of the Fe1–Fe2 pairs at 5.81 Å", "energy_meV_per_magnetic_atom": -10.6}, {"order": "parallel spins", "energy_meV_per_magnetic_atom": 0}]}, "structure": {"cell": {"a": 12.925, "b": 14.975, "c": 6.102, "beta": 99.41}, "sites": [["Cs", "2a", 0, 0, 0], ["Cs", "2b", 0, 0.2713, 0.5], ["Fe", "4c", 0.1861, 0.7081, 0.9089], ["Fe", "4c", 0.1926, 0.5539, 0.3946], ["Cl", "4c", 0.1052, 0.4389, 0.2337], ["Cl", "4c", 0.1184, 0.8266, 0.7382], ["Cl", "4c", 0.1277, 0.5808, 0.7402], ["Cl", "4c", 0.1318, 0.0614, 0.5373], ["Cl", "4c", 0.1346, 0.6996, 0.2424], ["Cl", "4c", 0.1412, 0.2097, 0.0436]], "relaxed_in": "r²SCAN+U+rVV10 (U = 2.5 eV on Fe)", "starting_structure": "a calculated one from the Alexandria database"}, "ground_state": {"method": "r²SCAN+U+rVV10", "program": "dft", "energy_above_hull_meV_per_atom": 105}, "notes_on_the_results": {"notes": ["By their coarse meshes of k-points, the list's energies can be several meV off.", "The crystal's relaxation began in space group C2/c with 18 atoms in the primitive cell, and didn't keep that symmetry.", "Spins are opposed in all of the Fe1–Fe2 pairs at 3.75 Å and in all at 3.91 Å. The spins form alternating (1 0 −1) layers, 2.9 Å apart.", "This is the lowest state found from 24 collinear starts. The list's distances and energies, per Fe, are from rougher runs with fewer k-points, on the structure relaxed from parallel spins. With the two compared states relaxed and with the full k-points, this state lies 14.4 meV per Fe below parallel spins. The list leaves out further states, from −10.3 up.", "The electrons with a U may settle in several states, and this is the lowest that a search found in this cell. The orbitals with a U have less symmetry than the starting structure, and the atoms were free to follow. A run that starts from free atoms' orbitals, with high parallel spins, ends instead in a metal. That lies 5 meV per atom above the lowest state that a search of the orbitals finds, with both on a starting guess that a learned potential had relaxed and DFT hadn't."]}}